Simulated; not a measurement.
{"formula": "Na3BO3", "space_group": "P2_1/c", "property": "spin–orbit splittings at the band edges", "method": {"name": "r²SCAN with spin–orbit coupling", "program": "dft", "known_error": "In our tests on 11 semiconductors with no atom heavier than tellurium, r²SCAN's split-off energies were typically 5% under the measured ones (in Carrier and Wei, arXiv:cond-mat/0403409), while its gaps are usually too narrow, and its spin splittings have had only one test against measurement (Sakano et al., arXiv:1205.3005)."}, "notes": ["The bands, and so the gap, were made self-consistent with spin–orbit coupling, with no atom moved.", "The crystal has an inversion, which with time reversal keeps every level twofold, so no band's spins are split.", "Coordinates of k are in the reciprocal axes of the conventional cell.", "The remaining notes are on the crystal's structure and ground state.", "The gap in r²SCAN is typically 20 to 30% too narrow, by our tests."], "structure": {"cell": {"a": 5.661, "b": 7.408, "c": 9.535, "beta": 123.45}, "sites": [["Na", "4e", 0.0471, 0.1503, 0.4292], ["Na", "4e", 0.2073, 0.5266, 0.4543], ["Na", "4e", 0.4019, 0.2197, 0.2763], ["B", "4e", 0.2795, 0.6608, 0.8461], ["O", "4e", 0.0589, 0.6484, 0.8702], ["O", "4e", 0.2521, 0.5828, 0.7058], ["O", "4e", 0.4853, 0.2331, 0.0473]], "relaxed_in": "r²SCAN", "starting_structure": "a measured one from the Crystallography Open Database"}, "values": {"r²SCAN_gap_without_the_coupling_eV": 3.73, "r²SCAN_gap_with_the_coupling_eV": 3.73, "valence_top_at": "zone-boundary point k = (0.5, 0, 0)", "conduction_bottom_at": "Γ", "valence_spin_splitting_meV": 0, "valence_spin_splitting_coefficient_α_eV_Å": 0, "conduction_spin_splitting_meV": 0, "conduction_spin_splitting_coefficient_α_eV_Å": 0}, "ground_state": {"method": "r²SCAN", "program": "dft", "energy_above_hull_meV_per_atom": 0, "magnetic_order": "none"}, "notes_on_the_results": {"notes": ["Without the coupling, neither edge is a threefold level that lies clear of the other bands, so no split-off energy is given."]}, "run_times": {"this_property": ["r²SCAN+SOC single point with band energies (28 atoms, 36 k-points, with a search for the band edges over many further k-points): 21 s on 16 vCPUs (AMD EPYC)."]}}